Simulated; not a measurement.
{"formula": "Ni4Rh2Zn", "space_group": "C2/m", "property": "magnetic ground state among collinear orders", "method": {"name": "r²SCAN", "program": "dft", "known_error": "On metals of V to Ni other than oxides and halides in our tests, it told rightly whether a magnet has a net moment or is an antiferromagnet in 82 of 96, made strong magnets' net moments 14% too large on average, and gave moments to 13 of 22 that have no magnetic order. Its competing phases and elements may have used any of our builds. Put on one zero, their energies agreed within 0.13 meV per atom in nine of ten, but about one magnetic run in fifty ended in another state."}, "notes": ["The moments are spins alone, and a site's is that within a sphere whose radius is about 0.4 of its atom's shortest bond.", "A label such as Ni1 counts that element's sites, in the structure's order.", "Moments that are too large can reverse the polarisation's sign, as they do in iron.", "In our tests r²SCAN made most magnetic metals' net moments too large, a few by over half. A weak moment can be several times too large, and even a large one may not be real."], "caution": "Some of these results are doubtful; see the notes after them.", "values": {"magnetic_order": "ferromagnetic", "kind_of_order_is_decided_in_this_method": true, "net_moment_μB_per_formula_unit": 4.4, "magnetisation_T": 0.61, "site_moments_μB": {"Ni1": 0.86, "Ni2": 0.79, "Rh": 0.72, "Zn": -0.03}, "spin_polarisation_at_fermi_level_percent": -60, "list_of_orders": [{"order": "parallel spins", "energy_meV_per_magnetic_atom": 0}, {"order": "spins opposed in none of the Ni1–Rh pairs at 2.52 Å, none of the Ni1–Ni2 pairs at 2.54 Å, none of the Ni1–Ni1 pairs at 2.58 Å and half of the Ni2–Rh pairs at 2.59 Å", "energy_meV_per_magnetic_atom": 32}, {"order": "spins opposed in none of the Ni1–Rh pairs at 2.52 Å, 1/3 of the Ni1–Ni2 pairs at 2.54 Å, all of the Ni1–Ni1 pairs at 2.58 Å and none of the Ni2–Rh pairs at 2.59 Å (0.6 μB on Ni and 0.4 μB on Rh)", "energy_meV_per_magnetic_atom": 52}, {"order": "spins opposed in all of the Ni1–Rh pairs at 2.52 Å, 2/3 of the Ni1–Ni2 pairs at 2.54 Å, none of the Ni1–Ni1 pairs at 2.58 Å and half of the Ni2–Rh pairs at 2.59 Å (0.2 to 0.6 μB on Ni and 0.3 μB on Rh)", "energy_meV_per_magnetic_atom": 69}]}, "structure": {"cell": {"a": 8.137, "b": 3.606, "c": 5.75, "beta": 97.76}, "sites": [["Ni", "4i", 0.1439, 0, 0.4302], ["Ni", "4i", 0.2867, 0, 0.8516], ["Rh", "4i", 0.423, 0, 0.2845], ["Zn", "2a", 0, 0, 0]], "relaxed_in": "r²SCAN", "starting_structure": "a calculated one from the Alexandria database"}, "ground_state": {"method": "r²SCAN", "program": "dft", "energy_above_hull_meV_per_atom": 54}, "notes_on_the_results": {"notes": ["By their coarse meshes of k-points, the list's energies can be several meV off.", "The polarisation is averaged over about 0.1 eV, and is negative since it favours the minority spin.", "This is the lowest state found from 34 collinear starts. The list's distances and energies, per Ni or Rh atom, are from rougher runs with fewer k-points, on the structure relaxed from parallel spins. With the two compared states relaxed and with the full k-points, the best other state lies 32 meV per Ni or Rh atom higher. The list leaves out further states, from +64 up.", "The ground state leaves out spin–orbit coupling, which is strong on Rh, and can change or remove the moments, and with them the order and any gap."]}}